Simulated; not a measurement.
{"formula": "Nb2O5", "space_group": "C2/m", "property": "vacancy", "of": {"defect": "Nb vacancy", "charge": 0}, "method": {"name": "r²SCAN supercell, relaxed in a fixed cell", "program": "dft", "known_error": "In 25 pure metals the vacancy's energy was 0.3 eV from the measured one on average and up to 1.1 eV off, and five vacancies other than O's in compounds with a gap were 0.2 to 1.1 eV too low; no alloy or metallic compound was checked, and of magnetic compounds only two oxides, whose O vacancies were 0.3 and 0.9 eV too high."}, "notes": ["Only the neutral defect was calculated, though in a crystal with a gap a charged one may cost less.", "An element's sites are numbered in the order in which the structure lists them.", "The remaining notes are on the crystal's structure and ground state.", "The gap in r²SCAN is typically 20 to 30% too narrow, by our tests."], "structure": {"cell": {"a": 28.752, "b": 3.8, "c": 17.712, "beta": 125.08}, "sites": [["Nb", "4i", 0.0203, 0, 0.3707], ["Nb", "4i", 0.0613, 0, 0.1015], ["Nb", "4i", 0.0751, 0, 0.9024], ["Nb", "4i", 0.1122, 0, 0.6332], ["Nb", "4i", 0.1548, 0, 0.3714], ["Nb", "4i", 0.2079, 0, 0.9021], ["Nb", "4i", 0.2476, 0, 0.6325], ["Nb", "4i", 0.3417, 0, 0.8994], ["O", "4i", 0.015, 0, 0.9403], ["O", "4i", 0.0246, 0, 0.7828], ["O", "4i", 0.0522, 0, 0.6481], ["O", "4i", 0.0652, 0, 0.5004], ["O", "4i", 0.0919, 0, 0.3687], ["O", "4i", 0.102, 0, 0.2238], ["O", "4i", 0.1298, 0, 0.0742], ["O", "4i", 0.1447, 0, 0.9132], ["O", "4i", 0.1689, 0, 0.7802], ["O", "4i", 0.1875, 0, 0.6371], ["O", "4i", 0.2082, 0, 0.5012], ["O", "4i", 0.23, 0, 0.3581], ["O", "4i", 0.2734, 0, 0.0615], ["O", "4i", 0.2855, 0, 0.9148], ["O", "4i", 0.3041, 0, 0.7764], ["O", "4i", 0.3311, 0, 0.6404], ["O", "4i", 0.3764, 0, 0.3557], ["O", "4i", 0.4114, 0, 0.0551], ["O", "4i", 0.4255, 0, 0.9113], ["O", "4i", 0.4808, 0, 0.6472]], "relaxed_in": "r²SCAN", "starting_structure": "a calculated one from the Materials Project"}, "values": {"formation_energy_with_its_atom_put_in_its_element_eV": null, "element_as": null, "change_of_net_moment_muB": null}, "ground_state": {"method": "r²SCAN", "program": "dft", "energy_above_hull_meV_per_atom": 0, "magnetic_order": "none"}, "notes_on_the_results": {"notes": ["Its energy isn't settled. It changes the moments of atoms over 5.0 Å away by up to 0.7 μB, so either its own holes or electrons have settled far from it, or the whole supercell has turned magnetic. In a supercell of 168 atoms that repeats every 11.4 Å, the calculation gave 11.79 eV for the vacancy on Nb8, against bcc Nb (space group Im-3m). The cell's net moment changed by 1.00 μB. A lone vacancy's energy in this crystal may be very different, so nothing here counts as a value. A learned potential (PET-OMat) gave DFT its first guess. Six further starting structures for DFT, on one of the sites, had a new bond or two between the vacancy's anions. Those gave no clearly lower form."]}, "run_times": {"this_property": ["Choice of a supercell: 1 s on 16 vCPUs (Intel Xeon).", "The learned potential PET-OMat, relaxations of a supercell with a vacancy (167 atoms, 8 defect positions): 14 min on 16 vCPUs (AMD EPYC).", "r²SCAN relaxation in a fixed cell, 17 runs (4 k-points): from 73 s (168 atoms, 7 steps) to 10 min (167 atoms, spin-polarised, 17 steps) on 16 vCPUs (AMD EPYC), summing to 91 min.", "r²SCAN single point, 19 runs: from 46 s (56 atoms, 36 k-points) to 3.1 min (167 atoms, 12 k-points, spin-polarised) on 16 vCPUs (AMD EPYC), summing to 35 min.", "r²SCAN single point (56 atoms, 12 k-points): 25 s on 4 vCPUs (Intel Xeon 6975P-C).", "Together these used 37 vCPU-hours.", "Its runs, timed or not, include those on the perfect crystal, but not any shared ones behind its element's energy."]}}